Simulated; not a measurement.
{"material": "amorphous SiO₂/largely crystalline HfO₂ with an oxide layer of 75% Nd and 25% Dy", "family": "dipole layers between amorphous silica and largely crystalline hafnia", "design": {"dopant": "Dy", "codopant": "Nd", "share": 75}, "added_cations_1e14_per_cm2": {"Dy": 1.81, "Nd": 5.44}, "method": "Learned potentials made this structure. NEP89 quenched the two films, and PET-MAD relaxed them, and then, with every mass set to 25 u, melted the middle of the stack at 5000 K, held it at 3200 K for 4.5 ps, cooled it to 1400 K in 9 ps and then to 100 K, and relaxed it. r²SCAN in our DFT code at 500 eV (PAW, Γ point, dipole correction) then relaxed it for up to 12 steps, towards 0.12 eV/Å. Atoms tagged 0 stayed where the potentials put them, and those tagged 2 moved as one body. The undoped stacks' and crystalline oxides' values were calculated beforehand in our DFT code, with the same PAW files. A threshold shift is the vacuum step of a blank, which is the same stack with a layer of HfO₂, less this stack's. The learned potential is poor for open 4f shells, so it melted Y in place of Dy, and only the DFT relaxation tells the two apart. There Dy is trivalent, with its 4f electrons held in the core, so their levels are left out of the gap. The learned potential is poor for open 4f shells, so it melted La in place of Nd, and only the DFT relaxation tells the two apart. There Nd is trivalent, with its 4f electrons held in the core, so their levels are left out of the gap.", "check_against_measurements": "This method missed its check: for six elements, differences between mean shifts were 0.32 V off, where 0.25 was allowed and predicting no change gives 0.44. That supports a large change's direction, and not its size. The other quantities are unchecked. Measured with Dy alone, in other stacks: about −0.25 V from a 1 nm cap, of which an unknown share reached the interface (Van Elshocht et al., Journal of Vacuum Science and Technology B 27, 209, 2009). No measured shift was compared for Nd.", "limits": "There is no silicon channel, gate metal or fixed charge, and the layer was put at the interface by hand. The potentials have no explicit long-range electrostatics. PET-MAD's energies favour large dipoles more than r²SCAN's do, so it probably exaggerates differences between layers. The slab's free faces can set its gap. The melt's height is fixed by an assumed volume for each oxide, which the added thickness mostly repeats.", "note": "This is one small glass. Its step scatters from glass to glass by 0.6 to 1.2 V, depending on the layer, so only the mean of many is a prediction. A state's shares are as our DFT code divides it among the atoms, and another division would give other shares.", "caution": "Some of these results are doubtful; see the notes after them.", "zero_of_the_shifts": "The blank only adds HfO₂ to HfO₂, which should shift nothing, yet its vacuum step lies 0.26 ± 0.05 V from that of the stack with no layer, for an unknown cause. So the zero of these shifts is unsure by about that much, and those from the blank were mostly more negative than the measured ones.", "threshold_shift_of_all_cells_V": {"mean": -0.584, "standard_error": 0.072, "cells": 128, "mean_from_the_stack_with_no_layer": -0.319}, "r2SCAN": {"vacuum_step_hafnia_less_silica_eV": -1.07, "slab_gap_eV": 4.277, "highest_filled_state_shares": {"O": 0.95, "Si": 0.0, "Hf": 0.04, "Dy": 0.0, "Nd": 0.01}, "lowest_empty_state_shares": {"O": 0.48, "Si": 0.01, "Hf": 0.36, "Dy": 0.03, "Nd": 0.12}, "threshold_shift_V": 0.303, "largest_force_left_eV_per_angstrom": 1.384, "dopants": {"Dy": {"effective_coordination_number": 4.58, "oxygen_bond_angstrom": 2.254, "share_of_its_oxygens_on_Si": 0.7, "share_of_its_oxygens_on_Hf": 0.3}, "Nd": {"effective_coordination_number": 6.42, "oxygen_bond_angstrom": 2.424, "share_of_its_oxygens_on_Si": 0.27, "share_of_its_oxygens_on_Hf": 0.77}}, "Si_O_Si_bridges": 43, "oxygens_on_one_Si": 10, "O_O_bonds": 0}, "structure_from_the_learned_potentials": {"cell_angstrom": [10.5, 10.5, 30.0], "elements": "O Si Si O O Si Si O O Si O O O O O O Si Si O O O O O Si O O O O O Si O O Si Si Si O O O O O Si O Si O O Si O Si O O O O O O Si Si Si O Si O Si O O O O O Si Si Si O O O O O Hf O O O O O Hf O Hf O Hf O O O O Hf O O O O O Hf O Hf Hf O Hf O O Hf Hf O O O O Hf O O Hf O O Hf Hf O Hf Hf O Hf Hf O O O Hf O O O O Hf O Hf O O Hf Hf O O O O O O O O Dy Nd O O O O O Nd O O Nd Nd O Nd O Dy Nd O", "tags": "10001001011011011111001100001111101001110010110010011001110010110010011122221221212122121122222112222121121211221221121211111121211221122211111111111111111111111111", "positions_angstrom": [[10.155, 4.419, 9.922], [0.858, 0.258, 6.846], [0.683, 7.931, 6.498], [0.767, 7.976, 8.129], [7.848, 7.065, 13.742], [5.648, 7.048, 6.753], [1.409, 3.101, 6.911], [3.129, 8.573, 12.771], [6.904, 7.275, 5.701], [2.03, 2.641, 12.506], [0.149, 8.928, 12.833], [8.52, 2.298, 8.374], [6.098, 3.329, 12.152], [6.177, 0.716, 12.111], [2.857, 6.079, 8.218], [1.996, 8.961, 10.353], [4.705, 4.174, 11.998], [7.161, 2.125, 12.328], [10.062, 6.996, 11.128], [3.79, 7.224, 10.472], [10.346, 3.455, 6.653], [1.143, 9.414, 5.964], [1.409, 3.888, 13.347], [9.772, 8.579, 11.529], [4.306, 6.373, 6.097], [8.108, 4.556, 7.152], [7.948, 8.412, 7.785], [8.141, 2.042, 5.9], [8.229, 8.931, 12.007], [7.372, 2.445, 9.546], [8.43, 5.166, 11.826], [2.01, 5.044, 10.321], [7.539, 8.684, 13.475], [8.178, 8.204, 6.164], [5.743, 0.191, 10.6], [1.36, 10.481, 8.369], [1.685, 6.778, 5.97], [4.299, 9.989, 11.002], [6.467, 9.476, 9.805], [3.612, 2.957, 12.254], [8.206, 0.493, 6.454], [6.148, 6.028, 7.901], [8.452, 5.55, 13.401], [6.993, 0.261, 7.549], [4.64, 5.332, 13.106], [3.319, 8.614, 11.161], [1.627, 2.932, 8.498], [8.802, 3.104, 6.977], [10.046, 9.371, 10.12], [5.395, 8.51, 7.482], [6.852, 3.969, 9.403], [8.088, 2.13, 10.972], [4.488, 4.784, 10.454], [9.749, 0.4, 6.968], [2.838, 5.842, 6.624], [1.146, 3.731, 9.893], [9.312, 5.67, 10.56], [10.008, 5.555, 13.862], [6.639, 9.308, 8.217], [1.596, 1.596, 6.278], [0.497, 4.408, 14.587], [2.412, 4.269, 6.338], [5.927, 8.747, 13.578], [5.993, 1.5, 9.65], [9.667, 7.594, 5.975], [8.064, 9.692, 5.459], [3.355, 5.79, 9.807], [0.899, 9.18, 9.219], [7.376, 5.182, 8.469], [8.33, 6.124, 9.36], [1.328, 5.384, 15.578], [1.272, 2.621, 11.05], [4.672, 6.53, 22.729], [4.342, 8.28, 24.54], [3.193, 10.03, 24.114], [7.151, 4.78, 24.494], [8.949, 5.396, 16.578], [9.595, 8.283, 24.537], [7.193, 10.034, 22.535], [3.455, 4.706, 20.788], [0.53, 1.28, 23.008], [8.536, 8.423, 20.52], [5.786, 4.78, 23.016], [6.157, 6.446, 18.857], [3.196, 3.03, 24.112], [1.898, 4.786, 24.49], [3.617, 0.387, 15.392], [7.199, 6.524, 22.532], [6.001, 8.308, 20.859], [10.06, 8.115, 19.191], [4.669, 3.03, 22.721], [4.668, 10.033, 22.73], [9.921, 6.534, 22.724], [1.897, 1.28, 24.48], [9.594, 4.786, 24.541], [7.223, 10.0, 20.409], [3.43, 10.398, 18.411], [8.449, 6.531, 24.117], [5.784, 1.283, 23.019], [9.592, 1.276, 24.536], [8.448, 3.032, 24.122], [6.462, 8.057, 16.404], [1.944, 3.034, 22.528], [2.13, 2.945, 20.367], [4.811, 4.669, 19.294], [7.2, 3.031, 22.536], [3.648, 3.022, 18.884], [9.92, 3.034, 22.732], [6.594, 1.086, 16.207], [2.427, 10.037, 16.609], [9.914, 10.031, 22.719], [7.153, 8.28, 24.486], [7.617, 6.578, 17.355], [1.944, 10.028, 22.527], [1.948, 6.53, 22.528], [10.111, 1.246, 18.549], [7.28, 6.74, 20.509], [4.338, 1.285, 24.54], [7.534, 9.951, 16.601], [3.196, 6.53, 24.115], [6.245, 4.876, 20.854], [4.815, 1.347, 19.15], [2.237, 6.416, 20.345], [3.18, 8.296, 20.214], [0.884, 4.681, 20.707], [0.789, 1.28, 20.821], [0.535, 4.785, 23.013], [7.389, 4.696, 14.208], [1.901, 8.282, 24.484], [6.207, 5.286, 16.5], [0.738, 8.334, 20.904], [8.448, 10.03, 24.116], [7.15, 1.285, 24.495], [2.113, 10.026, 20.346], [6.061, 1.205, 20.824], [4.341, 4.776, 24.535], [0.534, 8.284, 23.009], [5.782, 8.282, 23.016], [1.137, 2.554, 18.559], [3.059, 8.247, 16.3], [8.71, 8.435, 17.688], [9.054, 3.015, 18.272], [0.745, 9.88, 18.689], [8.682, 0.787, 19.887], [8.746, 6.184, 19.215], [10.238, 3.169, 15.297], [4.33, 10.354, 13.514], [0.261, 4.706, 17.759], [3.379, 1.174, 20.609], [9.277, 0.632, 16.816], [6.11, 3.008, 18.756], [1.816, 1.232, 13.229], [6.248, 10.149, 18.617], [10.14, 0.712, 14.245], [8.033, 1.956, 13.636], [8.238, 9.57, 14.646], [4.567, 8.139, 18.262], [7.84, 3.057, 20.253], [0.863, 9.624, 15.434], [7.672, 3.167, 16.107], [0.93, 6.748, 18.78], [5.796, 6.302, 14.647], [1.4, 7.646, 14.406], [3.506, 6.082, 18.692]]}, "structure_after_r2SCAN": {"cell_angstrom": [10.5, 10.5, 30.0], "elements": "O Si Si O O Si Si O O Si O O O O O O Si Si O O O O O Si O O O O O Si O O Si Si Si O O O O O Si O Si O O Si O Si O O O O O O Si Si Si O Si O Si O O O O O Si Si Si O O O O O Hf O O O O O Hf O Hf O Hf O O O O Hf O O O O O Hf O Hf Hf O Hf O O Hf Hf O O O O Hf O O Hf O O Hf Hf O Hf Hf O Hf Hf O O O Hf O O O O Hf O Hf O O Hf Hf O O O O O O O O Dy Nd O O O O O Nd O O Nd Nd O Nd O Dy Nd O", "tags": "10001001011011011111001100001111101001110010110010011001110010110010011122221221212122121122222112222121121211221221121211111121211221122211111111111111111111111111", "positions_angstrom": [[10.175, 4.414, 9.82], [0.858, 0.258, 6.846], [0.683, 7.931, 6.498], [0.767, 7.976, 8.129], [8.095, 6.929, 13.761], [5.648, 7.048, 6.753], [1.409, 3.101, 6.911], [3.187, 8.435, 12.66], [6.904, 7.275, 5.701], [2.125, 2.487, 12.358], [0.17, 8.831, 12.76], [8.52, 2.298, 8.374], [6.147, 3.225, 12.095], [6.254, 0.604, 12.106], [2.857, 6.079, 8.218], [2.028, 8.913, 10.306], [4.725, 4.011, 11.88], [7.211, 2.036, 12.33], [10.207, 6.947, 10.978], [3.867, 7.175, 10.388], [10.346, 3.455, 6.653], [1.143, 9.414, 5.964], [1.778, 3.802, 13.257], [9.821, 8.481, 11.447], [4.306, 6.373, 6.097], [8.108, 4.556, 7.152], [7.948, 8.412, 7.785], [8.141, 2.042, 5.9], [8.249, 8.666, 11.851], [7.389, 2.446, 9.56], [8.408, 5.215, 11.673], [2.048, 5.006, 10.332], [7.635, 8.472, 13.345], [8.178, 8.204, 6.164], [5.766, 0.172, 10.587], [1.36, 10.481, 8.369], [1.685, 6.778, 5.97], [4.33, 9.942, 10.975], [6.488, 9.46, 9.8], [3.692, 2.722, 11.952], [8.206, 0.493, 6.454], [6.148, 6.028, 7.901], [8.585, 5.416, 13.267], [6.993, 0.261, 7.549], [4.599, 5.135, 13.023], [3.367, 8.553, 11.059], [1.627, 2.932, 8.498], [8.802, 3.104, 6.977], [10.06, 9.389, 10.11], [5.395, 8.51, 7.482], [6.852, 3.969, 9.403], [8.131, 2.084, 10.964], [4.528, 4.71, 10.368], [9.749, 0.4, 6.968], [2.838, 5.842, 6.624], [1.154, 3.719, 9.879], [9.362, 5.676, 10.447], [10.17, 5.291, 13.531], [6.639, 9.308, 8.217], [1.596, 1.596, 6.278], [0.696, 4.273, 14.358], [2.412, 4.269, 6.338], [6.024, 8.391, 13.392], [6.008, 1.497, 9.668], [9.667, 7.594, 5.975], [8.064, 9.692, 5.459], [3.386, 5.733, 9.776], [0.899, 9.18, 9.219], [7.376, 5.182, 8.469], [8.364, 6.151, 9.276], [1.424, 5.347, 15.346], [1.196, 2.586, 11.007], [5.231, 6.408, 22.164], [4.901, 8.157, 23.975], [3.752, 9.908, 23.549], [7.71, 4.658, 23.929], [9.165, 5.122, 16.183], [10.154, 8.16, 23.972], [7.752, 9.911, 21.97], [4.024, 4.563, 20.073], [1.088, 1.158, 22.443], [9.089, 8.297, 19.965], [6.345, 4.657, 22.451], [6.686, 6.486, 18.384], [3.755, 2.907, 23.547], [2.457, 4.663, 23.925], [3.716, 0.525, 15.075], [7.758, 6.402, 21.968], [6.573, 8.156, 20.397], [10.616, 8.053, 18.652], [5.228, 2.908, 22.156], [5.227, 9.91, 22.165], [10.479, 6.411, 22.159], [2.456, 1.158, 23.915], [10.153, 4.663, 23.976], [7.758, 9.836, 19.925], [3.976, 10.169, 17.901], [9.008, 6.408, 23.552], [6.343, 1.16, 22.454], [10.151, 1.154, 23.971], [9.006, 2.909, 23.557], [6.767, 7.933, 16.038], [2.503, 2.912, 21.963], [2.816, 2.825, 19.745], [5.448, 4.582, 18.463], [7.758, 2.908, 21.971], [4.302, 2.876, 18.182], [10.479, 2.912, 22.167], [6.548, 0.932, 16.412], [2.734, 9.94, 16.266], [10.473, 9.908, 22.154], [7.712, 8.157, 23.921], [8.065, 6.535, 16.889], [2.503, 9.905, 21.962], [2.507, 6.407, 21.963], [10.658, 1.203, 18.151], [7.848, 6.608, 19.985], [4.897, 1.162, 23.975], [7.794, 9.857, 16.401], [3.755, 6.407, 23.55], [6.807, 4.734, 20.214], [5.49, 1.218, 18.289], [2.818, 6.247, 19.751], [3.709, 8.149, 19.718], [1.434, 4.595, 20.106], [1.328, 1.144, 20.203], [1.094, 4.662, 22.448], [7.497, 4.56, 14.044], [2.46, 8.16, 23.919], [6.308, 5.1, 16.386], [1.243, 8.295, 20.332], [9.006, 9.907, 23.551], [7.709, 1.162, 23.93], [2.724, 9.937, 19.793], [6.616, 1.109, 20.153], [4.899, 4.654, 23.97], [1.092, 8.161, 22.444], [6.341, 8.159, 22.451], [1.678, 2.528, 18.025], [3.53, 8.258, 15.645], [9.179, 8.312, 17.123], [9.586, 2.91, 17.925], [1.292, 9.819, 18.087], [9.226, 0.633, 19.402], [9.32, 6.108, 18.646], [10.473, 2.982, 15.012], [4.529, 10.052, 13.445], [0.592, 4.636, 17.484], [3.946, 1.081, 19.944], [9.468, 0.611, 16.444], [6.773, 2.931, 18.078], [1.801, 1.093, 13.046], [6.789, 9.716, 18.193], [10.305, 0.512, 14.071], [8.084, 1.851, 13.639], [8.245, 9.554, 14.374], [5.012, 8.029, 17.724], [8.232, 2.838, 19.754], [1.066, 9.451, 15.257], [8.014, 3.017, 15.884], [1.46, 6.69, 18.214], [5.878, 6.079, 14.467], [1.605, 7.556, 14.183], [4.011, 5.993, 18.052]]}, "notes_on_the_results": {"known_limit": "Where our DFT code holds a lanthanide's 4f shell in the core, it uses pslibrary's PAW files with an added f projector. That projector was set by agreement with VASP, so a repeat in VASP isn't wholly independent. "}, "run_times": ["melt and quench of 2 cells with the learned potential PET-MAD, 64 runs (164 atoms): 2,217 to 6,336 s each on 4 vCPUs (AMD EPYC, Intel Xeon).", "r²SCAN relaxation in our DFT code, 128 runs (164 atoms): 153 to 1,060 s each on 16 vCPUs (AMD EPYC, Intel Xeon).", "HSE06 single point in our DFT code, 4 runs (164 atoms): 430 to 1,171 s each on 16 vCPUs (AMD EPYC, Intel Xeon)."]}